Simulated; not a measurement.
{"formula": "NaLiCeF6", "space_group": "P-31c", "property": "refractive index and optical absorption", "method": {"name": "r²SCAN by independent particles, moved to HSE06's gap, without excitons, local fields, phonons or spin–orbit coupling", "program": "dft", "known_error": "In our tests on 54 crystals with direct gaps over 1.2 eV, it missed the refractive index measured below the gap by 3% on average, while Abbe numbers were about a quarter too high, and absorption near the edge was often only half the measured."}, "notes": ["r²SCAN misplaces the f levels of Ce, so the transitions from or to them are unreliable.", "The onsets share the error of HSE06's gap. In our three tests on gaps that end in an empty f level, HSE06 without spin–orbit coupling lay 0 to 1.1 eV above the measured optical gap.", "The remaining notes are on the crystal's structure and ground state.", "The gap of a halide in r²SCAN is typically 25 to 35% too narrow, by our tests."], "caution": "Some of these results are doubtful; see the notes after them.", "structure": {"cell": {"a": 5.513, "c": 9.482}, "sites": [["Na", "2b", 0, 0, 0], ["Li", "2c", "1/3", "2/3", 0.25], ["Ce", "2d", "2/3", "1/3", 0.25], ["F", "12i", 0.0185, 0.3589, 0.1346]], "relaxed_in": "r²SCAN", "starting_structure": "a calculated one from the Alexandria database"}, "values": {"refractive_index_at_long_wavelengths": 1.51, "electronic_permittivity": 2.28, "refractive_index_at_589_nm": 1.53, "refractive_index_at_589_nm_by_polarisation": {"across c": 1.55, "along c": 1.48}, "birefringence_at_long_wavelengths": 0.063, "birefringence_at_589_nm": 0.067, "abbe_number": 43, "onset_of_direct_absorption_at_1_per_μm_eV": 5.54, "onset_above_band_gap_eV": 0.21, "onset_of_direct_absorption_at_10_per_μm_eV": 5.74, "direct_absorption_at_589_nm_per_μm": 0, "efficiency_of_an_ideal_solar_cell_0.5_μm_thick_by_direct_absorption_percent": 0.0}, "ground_state": {"method": "r²SCAN", "program": "dft", "energy_above_hull_meV_per_atom": 62, "magnetic_order": "none"}, "notes_on_the_results": {"notes": ["Every transition is moved up by 1.96 eV, which makes the least direct gap 5.34 eV, as in HSE06. That is also its band gap, to within 0.02 eV.", "The transition across r²SCAN's least direct gap, at M, is forbidden or nearly so: its Kane energy 2|p|²/m is under 0.01 eV. No transition at that point up to 3.0 eV higher has a mean Kane energy of 1 eV.", "Some polarisation reaches 1 per μm at 5.44 eV, and at 5.54 eV all of them do, a spread of 0.11 eV. By axis, it is first reached at 5.54 eV across c and 5.44 eV along c. In between, the strongest absorption falls back to 1.2 per μm, at 5.54 eV.", "Up to 12 eV, the mean ε₂, smoothed by 0.1 eV, has peaks of 1.4 at 6.1 eV, 1.8 at 6.9 eV and 2.0 at 8.2 eV.", "Spin–orbit coupling, which is left out, narrows the least direct gap by 0.13 eV, and may move the onsets by as much."]}, "run_times": {"this_property": ["HSE06 single point (18 atoms, 32 k-points): 33 s on 16 vCPUs (Intel Xeon).", "r²SCAN single point with independent-particle optics (18 atoms, 75 k-points, 144 bands, k·p interpolation between the k-points): 53 s on 4 vCPUs (Intel Xeon).", "r²SCAN single point with independent-particle optics (18 atoms, 75 k-points, 1 k-point for the optics, 53 empty bands): 32 s on 4 vCPUs (Intel Xeon).", "Together these used 14 vCPU-minutes."]}}